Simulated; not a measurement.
{"formula": "YRhH3", "space_group": "Cmcm", "property": "orbital make-up of the electronic states", "method": {"name": "r²SCAN, with Löwdin's projections of the states", "program": "our DFT code", "known_error": "In our tests on 61 crystals, our DFT code and VASP agreed within 0.05 eV on a centre and 1 point on a share nine times in ten, but another choice of orbitals often changes a share by 10 to 60% of itself, and typically moves a centre by 0.1 eV, or by 0.3 for an early metal's d and 0.7 for a metal's p."}, "notes": ["Our DFT code projects the states on free atoms' orbitals, made orthogonal by Löwdin's method, and our own script averages over energy, so counts and shares are approximate.", "A shell's centre is the mean energy of the middle 80% of its filled states, over all its element's atoms, and its marks are the means around their 10% and 90% points. Its count includes its share of the bonds, so a formally empty shell has one too.", "Energies are from the Fermi level, and states are counted down to −12 eV, or −17 for Y 4d. A shell may have gaps between its marks, so its centre is a mean and needn't be a level. Weight in a distant band can pull a mark far out, and the centre too.", "Densities of states are of both spins, and are converged to about 5%, except beside narrow peaks and in dips. Those at the Fermi level are averaged over about 0.1 eV, so beside a steep edge they take in its tail.", "The rest of the states lies in shells that aren't named, such as most elements' outer s, or in no orbital, as between the atoms. Most metals' empty p shells aren't projected on, so their neighbours' counts and shares take in part of that weight.", "The d shell of Y is wide enough to take in part of the neighbours' states, so its weight in the filled states and at the Fermi level can be too high."], "values": {"filled_shells": {"Y 4d": {"electrons_per_atom": 2.0, "centre_eV": -4.01, "lower_mark_eV": -7.1, "upper_mark_eV": -1.2}, "Rh 4d": {"electrons_per_atom": 8.3, "centre_eV": -3.25, "lower_mark_eV": -6.3, "upper_mark_eV": -1.7}, "H 1s": {"electrons_per_atom": 1.1, "centre_eV": -6.19, "lower_mark_eV": -7.9, "upper_mark_eV": -2.4}}, "states_at_the_fermi_level_per_eV_per_atom": 0.098, "mean_states_per_eV_per_atom_in_ranges_from_the_fermi_level": {"−1.5 to 0 eV": 0.14, "−0.3 to 0 eV": 0.09, "0 to 0.3 eV": 0.17, "0 to 1.5 eV": 0.3}, "shares_at_the_fermi_level_percent": {"Rh 4d": 44, "Y 4d": 36, "H 1s": 13, "the rest": 7}, "states_at_the_fermi_level_per_eV_per_atom_of_its_element": {"Y 4d": 0.18, "Rh 4d": 0.22, "H 1s": 0.021}}, "structure": {"cell": {"a": 3.807, "b": 11.327, "c": 4.653}, "sites": [["Y", "4c", 0, 0.1292, 0.25], ["Rh", "4c", 0, 0.4173, 0.25], ["H", "4c", 0, 0.9203, 0.25], ["H", "8f", 0, 0.3138, 0.5037]], "relaxed_in": "r²SCAN", "starting_structure": "a calculated one from the Alexandria database"}, "ground_state": {"method": "r²SCAN", "program": "our DFT code", "energy_above_hull_meV_per_atom": 0, "magnetic_order": "none"}, "notes_on_the_results": {"notes": ["Within 1.5 eV of the Fermi level the density of states, per eV and atom and averaged over about 0.1 eV, is highest (0.42) at +0.50 eV. Within 1.5 eV of the Fermi level it is lowest (0.081) at −0.55 eV."]}, "run_times": {"this_property": ["Our DFT code, r²SCAN single point with density of states (10 atoms, 800 k-points, 4,536-point k-mesh for the density of states): 27 s on 16 vCPUs (Intel Xeon)."]}}